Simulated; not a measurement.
{"formula": "CoMn5S8", "space_group": "F-43m", "property": "band gap", "method": {"name": "HSE06, without phonons or spin–orbit coupling", "program": "dft", "known_error": "In our tests HSE06 and r²SCAN disagreed on which magnets are half-metals, as on Co₂MnSi and Co₂FeSi, and we have no test of one spin's gap against measurement."}, "notes": ["HSE06 exaggerates a metal's splitting of the spins, and can make a half-metal of one that really has no such gap, or no moments.", "The calculation keeps the crystal's symmetry, so it could miss a gap that needs orbitals or charges to order, or atoms to pair.", "The remaining notes are on the crystal's structure and ground state.", "Without a U, r²SCAN can turn an insulating sulfide or selenide with moments into a metal, as r²SCAN did GaV₄S₈ in our tests, though most such metals had no gap in HSE06 either.", "r²SCAN can give a metal moments that are too large, or that the real one lacks, and can choose the wrong order.", "r²SCAN's large moments on Mn made several metals' volumes over 5% too large in our tests."], "values": {"band_gap_eV": 0.0, "gap_of_one_spin_eV": 2.02}, "structure": {"cell": {"a": 10.029}, "sites": [["Co", "4a", 0, 0, 0], ["Mn", "4c", 0.25, 0.25, 0.25], ["Mn", "16e", 0.6249, 0.6249, 0.6249], ["S", "16e", 0.3841, 0.3841, 0.3841], ["S", "16e", 0.8697, 0.8697, 0.8697]], "relaxed_in": "r²SCAN", "starting_structure": "a calculated one from the Alexandria database"}, "ground_state": {"method": "r²SCAN", "program": "dft", "energy_above_hull_meV_per_atom": 23, "band_gap_eV": 0.0, "magnetic_order": "ferrimagnetic"}, "notes_on_the_results": {"notes": ["It is a half-metal in HSE06: the minority spin has a gap of 2.02 eV, with the Fermi level about 0.5 eV above the gap's lower edge.", "In r²SCAN it is a half-metal too.", "The remaining notes are on the crystal's structure and ground state.", "Against the structure on which the magnetic orders were first compared, the lowest one's relaxation shifts atoms by up to 0.04 Å."]}, "run_times": {"this_property": ["HSE06 single point with band energies, 2 runs (14 atoms, 4×4×4 k-mesh, bands at 3 k-points, spin-polarised): 73 to 85 s each on 16 vCPUs (AMD EPYC).", "PBEsol+U single point, 2 runs (14 atoms, 2×2×2 k-mesh, spin-polarised): 6 to 7 s each on 4 vCPUs (AMD EPYC).", "PBEsol+U search for the lowest filling of the orbitals (14 atoms, 2×2×2 k-mesh, spin-polarised, light settings): 20 s on 4 vCPUs (AMD EPYC).", "Together these used 44 vCPU-minutes."]}}